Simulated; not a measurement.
{"formula": "PbO2", "space_group": "C2/m", "property": "effective masses", "method": {"name": "r²SCAN without spin–orbit coupling or phonons, as the bare bands' conductivity masses, averaged over each edge's carriers at 300 K", "program": "The DFT code and BoltzTraP2 26.3.1", "known_error": "Our tests don't cover masses that fail their checks, or that are from a gap under 0.1 eV."}, "notes": ["Carrier masses, by BoltzTraP2 on the DFT code's bands in r²SCAN without spin–orbit coupling, whose gap is 0.07 eV. They are averaged over the carriers in all of a band edge's valleys at 300 K, with one relaxation time. Below, k is in the reciprocal axes of the conventional cell. The figures in these notes are only a guide, and aren't given as values."], "caution": "Some of these results are doubtful; see the notes after them.", "values": {"electron_mass_mₑ": null, "hole_mass_mₑ": null}, "structure": {"cell": {"a": 15.581, "b": 3.396, "c": 5.018, "beta": 95.19}, "sites": [["Pb", "2a", 0, 0, 0], ["Pb", "4i", 0.3413, 0, 0.4544], ["O", "4i", 0.0903, 0, 0.351], ["O", "4i", 0.2335, 0, 0.7183], ["O", "4i", 0.4302, 0, 0.149]], "relaxed_in": "r²SCAN", "starting_structure": "a calculated one from the Open Quantum Materials Database"}, "ground_state": {"method": "r²SCAN", "program": "dft", "energy_above_hull_meV_per_atom": 45, "magnetic_order": "none"}, "notes_on_the_results": {"notes": ["Electrons, whose edge lies at Γ: 0.19 mₑ at 9° from the normal to the ab plane, 0.22 along b and 0.28 at 9° from a, with a harmonic mean of 0.22. Their density-of-states mass, with all bands and valleys, is 0.22 mₑ. At the edge's own wavevector, the next band lies 3.08 eV higher. Among the states within 0.1 eV of the edge, that vertical distance falls to about 2.95 eV.", "Holes, whose edge lies at the zone-boundary point k = (1, 0, 0): 1.51 mₑ at 4° from c, 3.48 along b and 6.87 at 4° from the normal to the bc plane, with a harmonic mean of 2.74. Their density-of-states mass, with all bands and valleys, is 3.09 mₑ. At the edge's own wavevector, the next band lies 0.37 eV lower. Among the states within 0.1 eV of the edge, that vertical distance falls to about 0.17 eV.", "With a gap under 0.1 eV the masses are unsure, since a slight error in the levels could close it, or change a light mass greatly.", "The remaining notes are on the crystal's structure and ground state.", "The crystal's relaxation moved far from the starting structure.", "The crystal lies 45 meV per atom above another structure of this formula, a measured one (COD 9014175) in space group P4_2/mnm.", "In r²SCAN, a gap as narrow as this crystal's is often half the real one, or less."]}, "run_times": {"this_property": ["r²SCAN single point with band energies, 5 runs (9 atoms, 336 k-points): from 8 s (bands at 112 k-points) to 11 s (bands at 264 k-points) on 16 vCPUs (AMD EPYC), summing to 49 s.", "BoltzTraP2, band interpolation and Boltzmann transport (9 atoms, 4 bands, 634 irreducible k-points): 9 s on 4 vCPUs (AMD EPYC).", "Together these used 14 vCPU-minutes."]}}